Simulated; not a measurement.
{"formula": "In7RhGeO8", "space_group": "F-43m", "property": "large polarons", "method": {"name": "r²SCAN, by Fröhlich's model and Feynman's solution of it, from the band masses, the Born charges and the vibrations at Γ", "program": "dft", "known_error": "In our tests on six simple semiconductors and halides, the electrons' coupling lay within 20% of the value that follows from measurements in five (listed by Devreese, arXiv:cond-mat/0004497) and was half of it in CuCl (whose measured phonon we took from memory), and holes, edges of d or f bands and compounds of Pb, Bi or Po weren't tested."}, "notes": ["Spin–orbit coupling is left out. Where an edge is made of the levels of In, other than s levels, it can change that carrier's mass severalfold, and the other values change with the mass.", "Masses are in electron masses, at the polar phonons' energy from each band edge, and α is the Fröhlich coupling. The model leaves out short-range forces, which can trap a carrier whatever its α.", "The remaining notes are on the crystal's structure and ground state.", "The gap of an oxide of Zn, Cd, In or tetravalent Sn in r²SCAN is often half the real one."], "caution": "Some of these results are doubtful; see the notes after them.", "structure": {"cell": {"a": 10.143}, "sites": [["In", "4a", 0, 0, 0], ["In", "24g", 0.4994, 0.25, 0.25], ["Rh", "4c", 0.25, 0.25, 0.25], ["Ge", "4b", 0.5, 0.5, 0.5], ["O", "16e", 0.6012, 0.6012, 0.6012], ["O", "16e", 0.8796, 0.8796, 0.8796]], "relaxed_in": "r²SCAN", "starting_structure": "a guess, made by putting other elements into another crystal's structure, and relaxing or resizing it with learned potentials"}, "values": {"electron_frohlich_coupling": 0.622, "electron_polaron_binding_meV": 32, "electron_polaron_mass_m_e": 0.2, "hole_frohlich_coupling": 3.69, "hole_polaron_binding_meV": 198, "hole_polaron_mass_m_e": 19, "mean_longitudinal_polar_phonon_meV": 51}, "ground_state": {"method": "r²SCAN", "program": "dft", "energy_above_hull_meV_per_atom": 0, "magnetic_order": "none"}, "notes_on_the_results": {"notes": ["ε∞ is 6.72 and ε₀ is 16.5, and 1/ε∞ − 1/ε₀, as a mean over directions, is 0.0882. The longitudinal polar modes that screen most lie between 26 and 60 meV.", "Electrons, at Γ: the conductivity mass is 0.18, and α uses ⟨√m⟩² = 0.18. Summed over the polar modes, α is 0.62, and with a mean phonon of 51 meV the length √(ħ/2mω) is 20.5 Å. The polaron is bound by 31.9 meV, and its mass is 0.20.", "Holes, at L: the conductivity mass is 5.2, and α uses ⟨√m⟩² = 6.3, over 2 bands. Summed over the polar modes, α is 3.69, and with a mean phonon of 51 meV the length √(ħ/2mω) is 3.5 Å. The polaron is bound by 198 meV, and its mass is 19. With the band's anisotropy, the coupling is taken to add to the polaron's mass as α = 4.89 would in a round band. The bands' mixing, which is left out, would make the polaron heavier. By direction and band, the masses run from about 0.75 to 43 or more, so one mass stands for them only roughly. So heavy a carrier, with so short a length, may really be a small polaron, which this model doesn't describe. At Γ the valence bands are within 0.05 eV of this edge, which a parabola with that conductivity mass wouldn't be, so the holes' values are rough.", "With so narrow a calculated gap, ε∞ and a light band's mass can be far off, and the polarons' values with them."]}, "run_times": {"this_property": ["r²SCAN DFPT Γ-point phonons, permittivity and Born charges with their ground state (17 atoms, 5×5×5 k-mesh, further k-points of its own for the field's response): 91 s on 16 vCPUs (AMD EPYC).", "r²SCAN single point with band energies (17 atoms, 4×4×4 k-mesh, bands at 49 k-points): 11 s on 16 vCPUs (AMD EPYC).", "r²SCAN single point with band energies (17 atoms, 4×4×4 k-mesh, bands at 42 k-points): 31 s on 4 vCPUs (AMD EPYC).", "Together these used 29 vCPU-minutes."]}}